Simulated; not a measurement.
{"formula": "Cs4Pm3HoS8", "space_group": "R-3m", "property": "effective masses", "method": {"name": "r²SCAN+rVV10 without spin–orbit coupling or phonons, as the bare bands' conductivity masses, averaged over each edge's carriers at 300 K", "program": "Our DFT code and BoltzTraP2 26.3.1", "known_error": "We have no test with 4f electrons in the core, and in our tests against HSE06 with spin–orbit coupling, r²SCAN's mean masses were 8% off for the electrons of 12 semiconductors and 13% off for the holes of nine, which were mostly too light."}, "notes": ["A carrier's mass is the harmonic mean over directions.", "The distance to the next band is the least at one k-point, among the states within 0.1 eV of the edge.", "Real 4f levels, which are left out, can lie within the gap, and then take the place of a band edge.", "Spin–orbit coupling splits a degenerate valence top, and can make the holes' density-of-states mass lighter.", "The calculated cell is nearly 4 copies of a smaller one. That folds the bands, so the next band can be the same one, brought from another wavevector.", "The remaining notes are on the crystal's structure and ground state.", "Pm and Ho are calculated as trivalent, with their 4f electrons held in the core, so those moments and levels are left out. Their PAW files are pslibrary's, regenerated with an added f projector that was set by agreement with VASP.", "The gap in r²SCAN+rVV10 is usually too narrow, but the 4f levels that are left out, above all Pr's and Tb's, can really lie inside a wide gap, and make the real one narrower still."], "values": {"electron_mass_mₑ": 0.51, "electron_masses_by_direction_mₑ": {"in the ab plane": 0.48, "along c": 0.61}, "electron_density_of_states_mass_mₑ": 1.0, "effective_density_of_conduction_states_at_300_K_per_cm3": 2.7e+19, "distance_to_the_next_conduction_band_eV": 0.0, "hole_mass_mₑ": 0.97, "hole_masses_by_direction_mₑ": {"in the ab plane": 0.7, "along c": 4.2}, "hole_density_of_states_mass_mₑ": 1.9, "effective_density_of_valence_states_at_300_K_per_cm3": 6.7e+19, "distance_to_the_next_valence_band_eV": 0.0}, "structure": {"cell": {"a": 8.278, "c": 24.13}, "sites": [["Cs", "3a", 0, 0, 0], ["Cs", "9e", 0.5, 0, 0], ["Pm", "9d", 0.5, 0, 0.5], ["Ho", "3b", 0, 0, 0.5], ["S", "6c", 0, 0, 0.2294], ["S", "18h", 0.1629, 0.8371, 0.5618]], "relaxed_in": "r²SCAN+rVV10", "starting_structure": "a calculated one from the Alexandria database"}, "ground_state": {"method": "r²SCAN+rVV10", "program": "our DFT code", "energy_above_hull_meV_per_atom": 6, "magnetic_order_without_4f_moments": "none"}, "notes_on_the_results": {"notes": ["Two bands meet at the valence top, to within 5 meV."]}, "run_times": {"this_property": ["Our DFT code, r²SCAN+rVV10 single point with band energies, 6 runs (16 atoms, 25 k-points): from 5 s (bands at 17 k-points) to 31 s (bands at 320 k-points) on 16 vCPUs, summing to 1.7 min.", "BoltzTraP2, band interpolation and Boltzmann transport (16 atoms, 9 bands, 592 irreducible k-points): 9 s on 4 vCPUs (Intel Xeon).", "Together these used 28 vCPU-minutes."]}}